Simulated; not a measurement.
{"formula": "Na2Zn2O3", "space_group": "P2_1/c", "property": "surface energy and band edges", "of": {"face": "(1 0 -2)", "termination": "Na, with Zn at 0.44 Å beneath it as cut"}, "method": {"name": "r²SCAN on a slab, with HSE06 for the band edges that are marked so", "program": "dft", "known_error": "In our tests on ten faces, ionisation energies were on average 0.4 eV off in HSE06 and 0.8 in r²SCAN, and up to 1.1 and 1.7 too low (MgO), and seven faces' affinities 0.3 and 0.4 eV off on average, and up to 0.9 and 1.2; the surface energy is untested."}, "notes": ["The cut breaks 6.7 Na–O (2.32 Å) and 6.7 Zn–O (2.04 Å) bonds per nm², for the two new faces together.", "The slab is bare and stoichiometric. A learned potential (PET-OMat) chose its cut and starting positions, from which r²SCAN relaxed it, with its middle held. A reconstruction may have been missed.", "The remaining notes are on the crystal's structure and ground state.", "A real form can lie above another if it is made at high pressure or temperature. DFT can also misrank two forms, as r²SCAN puts rutile above anatase, and hcp Co above bcc.", "The gap of an oxide of Zn, Cd, In or tetravalent Sn in r²SCAN is often half the real one."], "structure": {"cell": {"a": 5.782, "b": 5.88, "c": 5.925, "beta": 118.13}, "sites": [["Na", "4e", 0.1383, 0.1565, 0.4037], ["Zn", "4e", 0.3406, 0.6233, 0.5786], ["O", "2a", 0, 0, 0], ["O", "4e", 0.3586, 0.5886, 0.2453]], "relaxed_in": "r²SCAN", "starting_structure": "a calculated one from the Materials Project", "slab": {"atoms": 84, "thickness_A": 17.8, "surface_cell": {"a": 5.88, "b": 10.21, "gamma": 90.0}}}, "values": {"surface_energy_J_per_m2": 0.6, "ionisation_energy_eV": 3.8, "electron_affinity_eV": 2.23, "ionisation_energy_hse06_eV": 4.55, "electron_affinity_hse06_eV": 1.82, "gap_at_face_eV": 1.57, "tensile_surface_stress_averaged_over_directions_N_per_m": 0.4, "outer_atoms_move_out_from_slab_middle_A": {"Na": -0.03}}, "ground_state": {"method": "r²SCAN", "program": "dft", "energy_above_hull_meV_per_atom": 6, "magnetic_order": "none"}, "notes_on_the_results": {"notes": ["The remaining notes are on the crystal's structure and ground state.", "The crystal lies 6 meV per atom above another structure of this formula, one from the Materials Project in space group P4_32_12."]}, "run_times": {"this_property": ["The learned potential PET-OMat, first guess at the structure, which DFT may not use (14 atoms): 7 s on 4 vCPUs (Intel Xeon).", "The learned potential PET-OMat, screening and relaxations of candidate slabs, 3 runs (at most 128 atoms): from 62 s (1 face) to 6.0 min (14 faces) on 16 vCPUs (Intel Xeon), summing to 8.5 min.", "r²SCAN relaxation in a fixed cell, 2 runs (cell with vacuum): 59 s (56 atoms, 6 k-points, 4 steps) and 65 s (42 atoms, 9 k-points, 9 steps) on 4 vCPUs (Intel Xeon).", "r²SCAN single point, 4 runs: from 5 s (14 atoms, 72 k-points) to 31 s (56 atoms, 8 k-points, cell with vacuum) on 4 vCPUs, summing to 69 s.", "r²SCAN relaxation in a fixed cell, 3 runs (cell with vacuum): from 16 s (28 atoms, 9 k-points, 5 steps) to 62 s (84 atoms, 6 k-points, 4 steps) on 16 vCPUs (Intel Xeon), summing to 1.7 min.", "r²SCAN single point, 3 runs (cell with vacuum): from 14 s (56 atoms, 6 k-points) to 33 s (84 atoms, 8 k-points) on 16 vCPUs (Intel Xeon), summing to 68 s.", "r²SCAN single point, 3 runs: from 17 s (14 atoms, 80 k-points) to 59 s (28 atoms, 16 k-points, cell with vacuum) on 4 vCPUs (Intel Xeon), summing to 98 s.", "r²SCAN single point with band energies, 2 runs (cell with vacuum): 46 s (42 atoms, 16 k-points, bands at 38 k-points) and 86 s (84 atoms, 8 k-points, bands at 18 k-points) on 16 vCPUs (Intel Xeon).", "r²SCAN single point with band energies, 2 runs (14 atoms, bands at 1 k-point): 5 s (64 k-points) and 17 s (36 k-points) on 4 vCPUs.", "HSE06 single point (14 atoms, 64 k-points): 10 s on 16 vCPUs (AMD EPYC).", "HSE06 single point, 2 runs (cell with vacuum): 37 s (28 atoms, 9 k-points) and 2.6 min (56 atoms, 6 k-points) on 16 vCPUs (Intel Xeon).", "Together these used 4.9 vCPU-hours.", "These runs were for 3 cuts of its faces together."]}}